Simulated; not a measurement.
{"formula": "Ta2NbSe4", "space_group": "C2/m", "property": "plasma frequency and Fermi velocity", "method": {"name": "r²SCAN", "program": "The DFT code and BoltzTraP2 26.3.1", "known_error": "In our tests on 28 metals, its plasma frequencies missed the measured ones by 13% in the median and were mostly too high, most of all in the magnets Fe and FeSn, at 1.7 and 2.6 times the measured."}, "notes": ["BoltzTraP2 interpolated the bands from 1093 irreducible k-points. The sums over the Fermi surface are at 300 K, without spin–orbit coupling, averaged over magnetic domains. The plasma frequency is Drude's, unscreened. All electrons are taken to have one mean free path λ, which isn't calculated. Correlations that make electrons heavier are left out.", "These are the figures of the magnetic order that is given, and can change much with that order.", "The remaining notes are on the crystal's structure and ground state.", "r²SCAN can give a metal moments that are too large, or that the real one lacks, and can choose the wrong order."], "values": {"plasma_frequency_eV": 1.76, "rms_fermi_velocity_1e5_m_per_s": 2.48, "resistivity_times_mean_free_path_1e-16_ohm_m2": 41.8, "lowest_plasma_frequency_eV": 1.18, "highest_plasma_frequency_eV": 2.24, "resistivity_times_mean_free_path_along_best_axis_1e-16_ohm_m2": 27.9, "resistivity_times_mean_free_path_along_worst_axis_1e-16_ohm_m2": 78.6}, "structure": {"cell": {"a": 14.178, "b": 3.47, "c": 6.333, "beta": 114.58}, "sites": [["Ta", "4i", 0.2555, 0, 0.3246], ["Nb", "2a", 0, 0, 0], ["Se", "4i", 0.1048, 0, 0.4537], ["Se", "4i", 0.3583, 0, 0.0209]], "relaxed_in": "r²SCAN", "starting_structure": "a calculated one from the Alexandria database"}, "ground_state": {"method": "r²SCAN", "program": "dft", "energy_above_hull_meV_per_atom": 44, "magnetic_order": "antiferromagnetic"}, "notes_on_the_results": {"notes": ["The plasma frequency is 2.24 eV along b, 1.69 at 15° from the normal to the ab plane and 1.18 at 15° from a, with a root mean square of 1.76. On their own k-mesh, these sums have 0.39 states per eV and atom at the Fermi level.", "The resistivity times λ is 27.9 × 10⁻¹⁶ Ω m² along b, 43.2 at 9° from the normal to the ab plane and 78.6 at 9° from a, with a harmonic mean of 41.8."]}, "run_times": {"this_property": ["r²SCAN single point with band energies, 6 runs (14 atoms, 336 k-points, spin-polarised): from 43 s (bands at 320 k-points) to 1.9 min (bands at 406 k-points) on 16 vCPUs, summing to 7.7 min.", "BoltzTraP2, band interpolation and Boltzmann transport, 3 runs (14 atoms, 10 bands): from 3 s (170 irreducible k-points) to 9 s (1,093 irreducible k-points) on 4 vCPUs (Intel Xeon), summing to 15 s.", "Together these used 2.1 vCPU-hours."]}}